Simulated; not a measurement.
{"formula": "(NH4)2NaGaF6", "space_group": "Fm-3m", "property": "Seebeck coefficient against doping and temperature", "of": {"carriers": "electrons"}, "method": {"name": "Boltzmann equation at a constant relaxation time, on HSE06's bands with spin–orbit coupling, as our own script fitted them to its levels and r²SCAN's", "program": "The DFT code and BoltzTraP2 26.3.1", "known_error": "In our only tests with gaps over 1 eV in r²SCAN, on three oxides and TiCoSb, whose gaps reach 2.2 eV, it fell short of all 14 measured coefficients, typically by a third."}, "notes": ["BoltzTraP2 interpolated the bands from 32 k-points that symmetry leaves distinct, and misses further points near the edges by about 1 meV.", "Each mass is that of one parabolic band with as many electrons and the same conductivity or Seebeck coefficient.", "While one sign of carrier conducts, the coefficient depends on how the relaxation time changes with energy, and not on its length. The second set of values has scattering in proportion to the density of states, which in doped crystals missed measurements by more, nearly always falling short, and sometimes had the wrong sign.", "The highest power factor is sought among the dopings of 10¹⁷ to 10²¹ per cm³ that give the coefficient the carriers' own sign, and leave the Fermi level within 0.5 eV of the gap.", "Doping only moves the Fermi level in the static crystal's bands, which is crude at 10²¹ per cm³. Phonon drag and polarons are left out, and whether the crystal can be so doped or so heated isn't calculated.", "The remaining notes are on the crystal's structure and ground state.", "The gap in r²SCAN is typically 20 to 30% too narrow, by our tests."], "caution": "Some of these results are doubtful; see the notes after them.", "structure": {"cell": {"a": 8.467}, "sites": [["Na", "4a", 0, 0, 0], ["Ga", "4b", 0.5, 0.5, 0.5], ["N", "8c", 0.25, 0.25, 0.25], ["H", "32f", 0.3195, 0.3195, 0.3195], ["F", "24e", 0.2762, 0, 0]], "relaxed_in": "r²SCAN", "starting_structure": "a calculated one from the Materials Project"}, "values": {"net_doping_per_cm3": [1e+18, 1e+19, 1e+20, 1e+21], "seebeck_coefficient_microvolt_per_K": {"300 K": [-414, -223, -74, null], "600 K": [-504, -308, -132, null], "900 K": [-558, -360, -175, null]}, "seebeck_coefficient_with_scattering_by_density_of_states_microvolt_per_K": {"300 K": [-366, -180, -49, null], "600 K": [-457, -263, -96, null], "900 K": [-510, -313, -134, null]}, "conductivity_over_relaxation_time_1e18_per_ohm_m_s": {"300 K": [0.051, 0.51, 5.0, null], "600 K": [0.051, 0.5, 5.0, null], "900 K": [0.05, 0.5, 4.9, null]}, "fermi_level_above_the_conduction_band_bottom_eV": {"300 K": [-0.06, 0.01, 0.14, null], "600 K": [-0.17, -0.05, 0.12, null], "900 K": [-0.31, -0.12, 0.1, null]}, "conductivity_mass_in_electron_masses": {"300 K": [0.55, 0.55, 0.56, null], "600 K": [0.56, 0.56, 0.57, null], "900 K": [0.57, 0.57, 0.58, null]}, "seebeck_mass_in_electron_masses": {"300 K": [0.54, 0.54, 0.55, null], "600 K": [0.54, 0.55, 0.55, null], "900 K": [0.55, 0.55, 0.55, null]}, "highest_power_factor_over_relaxation_time_1e10_W_per_m_K2_s": {"300 K": 3.1, "600 K": 8.6, "900 K": 16}, "doping_at_that_power_factor_per_cm3": {"300 K": 4e+19, "600 K": 1e+20, "900 K": 2e+20}, "seebeck_coefficient_at_that_power_factor_microvolt_per_K": {"300 K": -131, "600 K": -132, "900 K": -135}, "gap_of_these_bands_eV": 8.42}, "ground_state": {"method": "r²SCAN", "program": "dft", "energy_above_hull_meV_per_atom": 0, "magnetic_order": "none"}, "notes_on_the_results": {"notes": ["The bands are r²SCAN's, corrected by a fit to HSE06's own levels at 35 k-points. Near the edges the fit misses a point that is left out of it by about 3 meV, on average.", "The bands have a gap of 8.42 eV, against a gap of 6.96 eV in r²SCAN with spin–orbit coupling.", "Within 0.3 eV of their bottom, the conduction bands have minima at Γ (one valley).", "A null Seebeck coefficient at one doping is where the Fermi level would lie over 0.5 eV beyond the gap, which wasn't calculated."]}, "run_times": {"this_property": ["r²SCAN+SOC single point with band energies, 2 runs (18 atoms, 4×4×4 k-mesh): 7 s (bands at 20 k-points) and 10 s (bands at 38 k-points) on 16 vCPUs (AMD EPYC).", "r²SCAN+SOC single point with band energies, 2 runs (18 atoms, 4×4×4 k-mesh): 9 s (bands at 2 k-points) and 9 s (bands at 4 k-points) on 4 vCPUs (AMD EPYC).", "Gaussian-process model of a hybrid's correction to the bands, 3 runs: 1 s each on 4 vCPUs (Intel Xeon), summing to 3 s.", "HSE06+SOC single point with band energies, 2 runs (18 atoms, 3×3×3 k-mesh, light settings): 32 s (bands at 4 k-points) and 57 s (bands at 27 k-points) on 16 vCPUs (AMD EPYC).", "BoltzTraP2, band interpolation and Boltzmann transport (18 atoms, 15 bands, 32 irreducible k-points): 8 s on 4 vCPUs (Intel Xeon).", "BoltzTraP2, band interpolation and search for valleys (18 atoms, 15 bands, 32 irreducible k-points): 3 s on 4 vCPUs (Intel Xeon).", "Together these used 30 vCPU-minutes."]}}